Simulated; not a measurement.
{"material": "PdAs₂ on BP(001)", "family": "metallic compounds on III–V and II–VI semiconductors", "design": {"semiconductor": "BP", "face": "(001)", "contact": "PdAs2"}, "name": "PdAs₂ on BP(001)", "semiconductor": "BP", "semiconductor_face": "(001)", "contact": "PdAs2", "contact_structure": "relaxed from COD 9012346", "contact_space_group": "Pa-3", "spin": "none, so any magnetic order is left out", "terminating_element": null, "segregated_element": null, "method": "Periodic cells of alternating semiconductor and contact, each with two interfaces and its own orientation of the contact, which takes the strain. The learned potential PET-MAD chose each cell's endings and arrangement. Our DFT code then relaxed all but the semiconductor's middle in r²SCAN (PAW, 480 eV). A barrier joins r²SCAN's Fermi level to the bulk's HSE06 band edges through the electrostatic potential in that middle, with spin–orbit coupling in the valence edge. It and the interface energy are means of the cell's two interfaces. The interface energy is against the bulk semiconductor and the strained contact, whose strain energy is the learned potential's, at the chemical potentials given, and against the pure element for any added atoms. A relaxation has settled once its forces are under 0.12 eV/Å and the next step promises under 0.03 eV, or once they are under 0.35 eV/Å and two steps have gained under 0.03 eV.", "check_against_measurements": {"summary": "This method failed its comparison with measurements on such contacts. Against 47 published barriers of cleanly laid contacts on III–V crystals, nearly all pure metals and two on an antimony-covered face, it was 0.30 eV off (root mean square), and 0.19 eV too low on average. The difference between two contacts on one crystal was 0.22 eV off, which is worse than the 0.17 eV of predicting none, though the difference between two semiconductors under one metal did beat that. These compounds, the ordered alloys and interface energies are unchecked. So these values are this method's, and aren't known to be a real contact's.", "properties": {}}, "notes": ["with one cell, the barrier is that of the arrangement found, and another search could give a different one", "arsenic's chemical potential is against its layers as r²SCAN relaxed them, which lie much further apart than in grey arsenic", "every interface is clean and at 0 K; the search lets the outer 3 to 4 Å of each crystal mix, which for a reactive metal can take up most or all of the contact, as that may be only 11 Å thick", "the search is short and can miss the lowest arrangement, and the barriers have no image lowering or band bending", "the k-mesh is shifted to leave out the zone's centre, so states at a band's very edge aren't sampled; a negative barrier means that the Fermi level lies in the band, and its size is rough", "VASP supplied the band edges' small steps from the k-mesh to the true extrema, and the spin–orbit shift"], "caution": "Some of these results are doubtful; see the notes after them.", "electron_barrier_eV": 0.7, "hole_barrier_eV": 1.25, "hse06_band_gap_eV": 1.95, "interface_energy_J_per_m2": 0.84, "values_are": "means over the cells", "cells_without_a_result": 0, "barrier_standard_error_eV": 0.14, "barrier_standard_error_is": "from the 0.14 eV by which such a contact's cells usually scatter", "chemical_potentials_against_the_elements_eV": {"B": -0.48, "P": -0.48, "Pd": -0.52, "As": -0.26}, "cells": [{"contact_face": "(100)", "contact_strains_percent": [6.3, 6.3], "area_angstrom2": 41.1, "formula": "As20B36P40Pd10", "electron_barrier_eV": 0.7, "hole_barrier_eV": 1.25, "interface_energy_J_per_m2": 0.84, "k_mesh": [4, 4, 1], "largest_force_eV_per_angstrom": 0.017, "relaxation_settled": true, "thickest_mixed_layer_angstrom": 0.0, "contact_atoms": 30, "contact_atoms_over_3.6_angstrom_from_the_semiconductors": 19, "structure_from_the_learned_potential": {"lattice_angstrom": [[6.409, 0.0, 0.0], [0.0, 6.409, 0.0], [1.574, 2.302, 37.065]], "species": ["As", "As", "As", "As", "Pd", "Pd", "As", "As", "P", "P", "P", "P", "B", "B", "B", "B", "P", "P", "P", "P", "B", "B", "B", "B", "P", "P", "P", "P", "B", "B", "B", "B", "P", "P", "P", "P", "B", "B", "B", "B", "P", "P", "P", "P", "B", "B", "B", "B", "P", "P", "P", "P", "B", "B", "B", "B", "P", "P", "P", "P", "B", "B", "B", "B", "P", "P", "P", "P", "B", "B", "B", "B", "P", "P", "P", "P", "B", "B", "B", "B", "P", "P", "P", "P", "As", "As", "Pd", "Pd", "As", "As", "As", "As", "Pd", "Pd", "As", "As", "As", "As", "Pd", "Pd", "As", "As", "As", "As", "Pd", "Pd"], "cartesian_positions_angstrom": [[5.587, 2.171, -15.042], [0.886, 5.362, -14.986], [2.501, 2.04, -13.408], [3.974, 5.212, -13.357], [4.923, 2.826, -12.67], [1.571, 6.058, -12.57], [5.516, 0.376, -12.374], [0.998, 3.567, -12.255], [1.627, 0.424, -10.243], [4.784, 2.757, -10.204], [1.545, 2.712, -10.125], [4.862, 0.512, -10.094], [3.189, 3.119, -9.102], [3.203, 0.085, -9.106], [0.049, 0.096, -9.059], [6.375, 3.109, -9.054], [3.202, 4.808, -8.06], [0.003, 4.809, -8.039], [3.202, 1.602, -7.851], [0.009, 1.602, -7.817], [4.805, 4.807, -6.876], [1.606, 4.808, -6.871], [4.804, 1.601, -6.741], [1.61, 1.605, -6.732], [1.603, -0.023, -5.668], [1.611, 3.23, -5.666], [4.8, -0.024, -5.671], [4.809, 3.228, -5.672], [3.21, 3.22, -4.532], [3.203, -0.014, -4.532], [6.412, 3.22, -4.536], [6.407, -0.014, -4.536], [3.205, 4.807, -3.399], [3.205, 1.602, -3.399], [6.409, 4.807, -3.399], [6.409, 1.602, -3.399], [4.807, 1.602, -2.266], [4.807, 4.807, -2.266], [1.602, 1.602, -2.266], [1.602, 4.807, -2.266], [4.807, 3.205, -1.133], [4.807, 0.0, -1.133], [1.602, 3.205, -1.133], [1.602, 0.0, -1.133], [0.0, 0.0, 0.0], [0.0, 3.205, 0.0], [3.205, 0.0, 0.0], [3.205, 3.205, 0.0], [0.0, 1.602, 1.133], [0.0, 4.807, 1.133], [3.205, 1.602, 1.133], [3.205, 4.807, 1.133], [1.602, 4.807, 2.266], [1.602, 1.602, 2.266], [4.807, 4.807, 2.266], [4.807, 1.602, 2.266], [1.602, 0.0, 3.399], [1.602, 3.205, 3.399], [4.807, 0.0, 3.399], [4.807, 3.205, 3.399], [3.219, 3.204, 4.534], [3.219, 0.001, 4.536], [-0.014, 3.206, 4.536], [-0.015, -0.001, 4.533], [3.226, 4.804, 5.667], [3.23, 1.604, 5.672], [-0.028, 4.809, 5.672], [-0.024, 1.6, 5.666], [1.602, 4.807, 6.735], [1.6, 1.602, 6.735], [4.814, 1.602, 6.875], [4.798, 4.807, 6.876], [1.615, -0.0, 7.832], [1.586, 3.204, 7.833], [4.799, 3.204, 8.05], [4.808, 6.409, 8.05], [0.107, 6.385, 9.057], [3.093, 3.18, 9.06], [0.08, 3.23, 9.101], [3.118, 0.024, 9.103], [0.433, 1.585, 10.093], [2.765, 4.789, 10.096], [0.485, 4.827, 10.244], [2.712, 1.621, 10.246], [5.771, 1.279, 12.171], [3.836, 4.482, 12.178], [6.36, 5.242, 12.568], [3.242, 2.038, 12.572], [0.824, 2.832, 13.346], [2.372, 6.037, 13.348], [5.66, 5.901, 14.948], [3.944, 2.698, 14.952], [3.193, 5.169, 15.576], [6.412, 1.967, 15.578], [0.752, 4.42, 16.225], [2.443, 1.217, 16.231], [3.953, 4.438, 17.876], [5.651, 1.236, 17.877], [6.402, 5.187, 18.503], [3.201, 1.979, 18.513], [2.448, 5.931, 19.137], [0.748, 2.722, 19.144], [5.645, 5.957, 20.776], [3.959, 2.736, 20.8], [3.222, 5.201, 21.432], [6.387, 1.986, 21.444]]}, "structure_relaxed_in_r2scan": {"lattice_angstrom": [[6.409, 0.0, 0.0], [0.0, 6.409, 0.0], [1.596, 2.187, 37.106]], "species": ["As", "As", "As", "As", "Pd", "Pd", "As", "As", "P", "P", "P", "P", "B", "B", "B", "B", "P", "P", "P", "P", "B", "B", "B", "B", "P", "P", "P", "P", "B", "B", "B", "B", "P", "P", "P", "P", "B", "B", "B", "B", "P", "P", "P", "P", "B", "B", "B", "B", "P", "P", "P", "P", "B", "B", "B", "B", "P", "P", "P", "P", "B", "B", "B", "B", "P", "P", "P", "P", "B", "B", "B", "B", "P", "P", "P", "P", "B", "B", "B", "B", "P", "P", "P", "P", "As", "As", "Pd", "Pd", "As", "As", "As", "As", "Pd", "Pd", "As", "As", "As", "As", "Pd", "Pd", "As", "As", "As", "As", "Pd", "Pd"], "cartesian_positions_angstrom": [[5.584, 2.25, -15.064], [0.863, 5.442, -15.018], [2.478, 2.076, -13.417], [3.962, 5.23, -13.375], [4.929, 2.832, -12.695], [1.556, 6.094, -12.618], [5.488, 0.356, -12.393], [0.996, 3.581, -12.26], [1.625, 0.417, -10.259], [4.787, 2.771, -10.228], [1.552, 2.723, -10.135], [4.863, 0.495, -10.113], [3.198, 3.12, -9.111], [3.199, 0.084, -9.117], [0.049, 0.09, -9.07], [6.376, 3.103, -9.063], [3.202, 4.807, -8.063], [0.005, 4.804, -8.041], [3.205, 1.602, -7.869], [0.004, 1.598, -7.83], [4.805, 4.808, -6.882], [1.606, 4.804, -6.876], [4.802, 1.598, -6.747], [1.611, 1.6, -6.743], [1.603, -0.024, -5.674], [1.613, 3.226, -5.673], [4.798, -0.024, -5.675], [4.808, 3.226, -5.678], [3.209, 3.22, -4.535], [3.202, -0.016, -4.535], [6.412, 3.219, -4.54], [6.406, -0.015, -4.539], [3.205, 4.807, -3.399], [3.205, 1.602, -3.399], [6.409, 4.807, -3.399], [6.409, 1.602, -3.399], [4.807, 1.602, -2.266], [4.807, 4.807, -2.266], [1.602, 1.602, -2.266], [1.602, 4.807, -2.266], [4.807, 3.205, -1.133], [4.807, 0.0, -1.133], [1.602, 3.205, -1.133], [1.602, 0.0, -1.133], [0.0, 0.0, 0.0], [0.0, 3.205, 0.0], [3.205, 0.0, 0.0], [3.205, 3.205, 0.0], [0.0, 1.602, 1.133], [0.0, 4.807, 1.133], [3.205, 1.602, 1.133], [3.205, 4.807, 1.133], [1.602, 4.807, 2.266], [1.602, 1.602, 2.266], [4.807, 4.807, 2.266], [4.807, 1.602, 2.266], [1.602, 0.0, 3.399], [1.602, 3.205, 3.399], [4.807, 0.0, 3.399], [4.807, 3.205, 3.399], [3.221, 3.205, 4.535], [3.219, 0.003, 4.538], [-0.015, 3.207, 4.538], [-0.016, 0.001, 4.535], [3.224, 4.807, 5.67], [3.229, 1.607, 5.677], [-0.026, 4.812, 5.677], [-0.02, 1.602, 5.67], [1.603, 4.81, 6.743], [1.6, 1.605, 6.743], [4.817, 1.606, 6.877], [4.795, 4.81, 6.877], [1.617, 0.003, 7.846], [1.586, 3.208, 7.846], [4.799, 3.21, 8.05], [4.812, 6.414, 8.049], [0.106, 6.387, 9.063], [3.095, 3.182, 9.064], [0.077, 3.241, 9.11], [3.125, 0.037, 9.11], [0.417, 1.59, 10.103], [2.784, 4.795, 10.102], [0.483, 4.835, 10.262], [2.718, 1.63, 10.263], [5.757, 1.275, 12.172], [3.851, 4.479, 12.172], [6.375, 5.245, 12.579], [3.232, 2.04, 12.58], [0.818, 2.816, 13.327], [2.379, 6.019, 13.327], [5.654, 5.898, 14.948], [3.95, 2.694, 14.949], [3.209, 5.174, 15.567], [6.396, 1.971, 15.569], [0.747, 4.447, 16.213], [2.448, 1.244, 16.213], [3.954, 4.45, 17.884], [5.652, 1.246, 17.886], [6.402, 5.166, 18.511], [3.201, 1.956, 18.517], [2.455, 5.884, 19.143], [0.746, 2.672, 19.154], [5.656, 5.894, 20.807], [3.962, 2.674, 20.815], [3.216, 5.156, 21.453], [6.414, 1.933, 21.465]]}}], "notes_on_the_results": {"notes": ["in cell 1 the two interfaces together are rich in the semiconductor's anions, as the search could choose among a face's endings and add atoms; a real contact with fewer to draw on could have another barrier", "the chemical potentials given are in the middle of the range that the two crystals allow; the search could add or remove atoms at those, as if from a reservoir, and the interface energy includes what that gained; had the two crystals been their only source, with pure elements left over, the same cells would give about 1.2 J/m², or less if those elements reacted in turn"]}, "run_times": ["structure search with the learned potential PET-MAD (106 atoms): 516 s on 16 vCPUs (AMD EPYC).", "r²SCAN relaxation in our DFT code (106 atoms): 69 s on 16 vCPUs (AMD EPYC).", "r²SCAN single point in our DFT code (106 atoms): 126 s on 16 vCPUs (AMD EPYC)."]}